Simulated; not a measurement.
{"formula": "SrNiN", "space_group": "P4_2/mmc", "property": "relaxed structure and formation energy", "method": {"name": "r²SCAN", "program": "dft", "known_error": "On magnetic metals in our tests, it missed measured formation enthalpies by 0.08 eV per atom and volumes by 2% on average. Its competing phases and elements may have used any of our builds. Put on one zero, their energies agreed within 0.13 meV per atom in nine of ten, but about one magnetic run in fifty ended in another state."}, "notes": ["A learned potential took the relaxation's first steps, and DFT finished it. No distortion of lower symmetry was looked for, except any that an order of spins or orbitals brings, so the crystal may be unstable against one.", "The hull is built from a list of measured and predicted phases of these elements, in the same method. Most of those were relaxed by a learned potential and then loosely by DFT, which in a few left the potential's cell as it was.", "In our tests the cohesive energies of 22 transition metals missed by 0.4 eV per atom on average, and a compound carries its elements' errors in proportion.", "The states at the Fermi level are averaged over about 0.1 eV."], "caution": "Some of these results are doubtful; see the notes after them.", "values": {"formation_energy_eV_per_atom": -0.642, "energy_above_hull_meV_per_atom": null, "cohesive_energy_eV_per_atom": 4.39, "band_gap_eV": 0.0, "states_at_fermi_level_per_eV_per_atom": 0.17, "unenhanced_sommerfeld_coefficient_mJ_per_K2_per_mol_of_atoms": 0.39, "density_g_per_cm3": 5.34, "volume_Å3_per_atom": 16.62, "magnetic_order": "antiferromagnetic", "kind_of_order_is_decided_in_this_method": true, "net_moment_μB_per_formula_unit": 0.0, "dimensions_of_bonding": 3, "is_polar": false, "nearest_neighbours_Å": {"Ni–N": 1.8, "Sr–N": 2.64}, "neighbours": {"Sr": "4 N at 2.64 Å and 8 Ni at 3.19 Å", "Ni": "2 N at 1.80 Å (180° apart) and 8 Sr at 3.19 Å", "N": "2 Ni at 1.80 Å (180° apart) and 4 Sr at 2.64 Å [NNi₂Sr₄ octahedron, angles 86 to 94°]"}, "shortest_distances_of_other_pairs_Å": {"Sr–Sr": 3.6, "Ni–Ni": 3.6}, "lowest_mixture_of_other_formulas": [{"formula": "Sr2Ni3N2", "space_group": "Cmce", "share_of_atoms": 0.583, "formation_energy_eV_per_atom": -0.536, "structure_is_by_analogy": true}, {"formula": "Sr2NiN2", "space_group": "I4/mmm", "share_of_atoms": 0.417, "formation_energy_eV_per_atom": -0.727}], "energy_above_that_mixture_meV_per_atom": -27}, "structure": {"cell": {"a": 3.597, "c": 7.704}, "sites": [["Sr", "2e", 0, 0, 0.25], ["Ni", "2b", 0.5, 0.5, 0], ["N", "2c", 0, 0.5, 0]], "relaxed_in": "r²SCAN", "before_relaxation": {"source": "a calculated one from the Alexandria database", "space_group": "P4_2/mmc", "cell": {"a": 3.614, "c": 7.732}, "sites": [["Sr", "2e", 0, 0, 0.25], ["Ni", "2b", 0.5, 0.5, 0], ["N", "2c", 0, 0.5, 0]]}}, "notes_on_the_results": {"notes": ["Through its 4 N, Sr shares edges with 2 Sr, and corners with 8 Sr (Sr–N–Sr 86 to 180°). That count leaves out Ni.", "The formation energy is relative to fcc Sr (ferromagnetic in r²SCAN, unlike the real metal; the moments lower that metal by about 8 meV per Sr atom), ferromagnetic fcc Ni and N₂ molecules.", "The relaxed crystal is itself among the listed phases, one built by analogy with a form of CaNiN.", "Only some starts reach its moments, and DFT often gives such a metal moments that the real one lacks, so this one's may not be real.", "It has no gap, as the valence and conduction bands overlap, by at least 0.34 eV.", "Its bands, in r²SCAN, touch or overlap only slightly, and that functional can close a real gap.", "Along its straight Ni–N chains the spins run two up and two down, with 0.48 μB within each Ni atom's sphere.", "Its energy above the hull isn't given, since the listed energies of the other structures of this formula come from searches without this order's period of four Ni atoms."]}, "run_times": {"relaxation_and_ground_state": ["The learned potential PET-OMat, first guess at the structure, which DFT may not use (6 atoms): 11 s on 4 vCPUs (AMD EPYC).", "r²SCAN single point, 17 runs: from 7 s (6 atoms, 294 k-points, light settings) to 50 s (6 atoms, 968 k-points, spin-polarised) on 4 vCPUs (Intel Xeon), summing to 5.5 min.", "r²SCAN single point, 2 runs (6 atoms, 968 k-points, spin-polarised): 11 to 14 s each on 16 vCPUs (AMD EPYC).", "r²SCAN relaxation, 3 runs (6 atoms, 384 k-points, spin-polarised): from 6 s (2 steps) to 7 s (5 steps) on 16 vCPUs (AMD EPYC), summing to 19 s.", "r²SCAN single point, 11 runs (spin-polarised): from 9 s (6 atoms, 100 k-points) to 4.8 min (24 atoms, 240 k-points) on 4 vCPUs (Intel Xeon), summing to 17 min.", "r²SCAN single point (30 atoms, 240 k-points, spin-polarised): 93 s on 16 vCPUs (Intel Xeon).", "r²SCAN relaxation, 3 runs (spin-polarised): from 88 s (6 atoms, 384 k-points, 4 steps) to 2.6 min (24 atoms, 96 k-points, 5 steps) on 4 vCPUs (Intel Xeon), summing to 5.7 min.", "r²SCAN relaxation (30 atoms, 135 k-points, spin-polarised, 4 steps): 82 s on 16 vCPUs (Intel Xeon).", "r²SCAN single point with band energies (24 atoms, 240 k-points, bands at 135 k-points, spin-polarised): 66 s on 16 vCPUs (Intel Xeon).", "r²SCAN single point with band energies, 2 runs (24 atoms, 240 k-points, spin-polarised): 2.3 min (bands at 31 k-points) and 3.1 min (bands at 15 k-points) on 4 vCPUs (Intel Xeon).", "Together these used 3.5 vCPU-hours."]}}